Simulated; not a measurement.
{"formula": "CdZn3Se4", "space_group": "Amm2", "property": "point defect", "of": {"defect": "Zn vacancy", "site": ["Zn", "2a", 0, 0, 0.4969]}, "method": {"name": "r²SCAN+rVV10 supercell at one k-point, searched from several starting structures in PBEsol, corrected for its size, and set against HSE06's band edges", "program": "VASP 6.6.1, with our DFT code for the band edges and the permittivity, and pydefect 0.10.1 for the correction", "known_error": "This sort of defect wasn't checked systematically, but donors' levels deeper than 0.1 eV were 0.4 eV from measured ones on average, and anion vacancies' 0.6 eV, and localised holes were up to 0.8 eV too deep; formation energies were 0.5 eV off for Schottky and Frenkel pairs, nearly all in halides, and a like calculation of neutral oxygen vacancies was 0.8 eV off."}, "notes": ["Charges from +2 to −2 were calculated, in a supercell of 48 atoms whose images lie 10.8 Å apart. There, at one mean-value k-point, away from Γ, VASP relaxed 25 defect structures with PBEsol, and then, with r²SCAN+rVV10, the best at each charge that the defect held. A relaxation stops, often at its first step in the second functional, once it is predicted to gain under 4 meV more in the first or 8 meV in the second, and that gain is counted. One that runs out of steps may have up to 50 meV left. The size correction (after Kumagai and Oba) uses a static permittivity of 9.6 to 9.7 by axis. Of two sites it is on the one that is lowest at a charge of −2, by 0.01 eV in PBEsol. Its other charges were started only there, and on another site its levels may differ.", "At a charge of 0 or above, the vacancy's holes can bond the anions around it in many ways. So further starting structures brought those anions together, or moved one towards the empty site. The most promising new structures, if any, were also relaxed in r²SCAN+rVV10, and count where it finds them clearly lower. A still lower one isn't ruled out.", "The remaining notes are on the crystal's structure and ground state.", "The gap in r²SCAN+rVV10 is typically 20 to 30% too narrow, by our tests."], "caution": "Some of these results are doubtful; see the notes after them.", "values": {"host_band_gap_eV": 2.03, "stable_charges": [2, -1, -2], "further_charges_may_be_stable": true, "transition_levels": [{"charges": "+2/-1", "above_valence_band_eV": null, "below_conduction_band_eV": null}, {"charges": "-1/-2", "above_valence_band_eV": 0.76, "below_conduction_band_eV": 1.27}], "formation_energy_with_fermi_level_at_valence_band_top_eV": {"+2": 1.87, "0": 2.28, "-1": 2.34, "-2": 3.1}, "formation_energy_with_fermi_level_in_mid_gap_eV": 1.07, "growth_for_these_energies": {"favours_the_defect": "most", "chemical_potentials_from_elements_at_0_K_eV": {"Zn": -1.66}, "in_equilibrium_with": ["the phases into which the crystal would decompose, in its place", "elemental Se", "solid ZnSe from the Materials Project"]}, "opposite_growth": {"chemical_potentials_from_elements_at_0_K_eV": {"Zn": -0.2}, "in_equilibrium_with": ["the phases into which the crystal would decompose, in its place", "elemental Cd", "solid CdSe from the Materials Project", "solid ZnSe from the Materials Project"], "adds_to_formation_energy_eV": 1.45}, "unpaired_electrons": {"+2": 0, "-1": 1, "-2": 0}, "capture_of_a_carrier": {"charge_before": -1, "captures": "electron", "zero_phonon_line_eV": 1.27, "relaxation_energy_eV": 0.39, "mean_phonon_energy_meV": 17, "huang_rhys_factor": 23.0, "classical_barrier_to_nonradiative_capture_eV": 0.51, "emission_peak_if_radiative_eV": 0.89, "emission_width_at_300_K_eV": 0.34}}, "structure": {"cell": {"a": 4.057, "b": 8.147, "c": 11.548}, "sites": [["Cd", "2a", 0, 0, 0], ["Zn", "2a", 0, 0, 0.4969], ["Zn", "4e", 0.5, 0.2486, 0.2477], ["Se", "2b", 0.5, 0, 0.3722], ["Se", "2b", 0.5, 0, 0.8606], ["Se", "4d", 0, 0.2381, 0.6284]], "relaxed_in": "r²SCAN+rVV10", "starting_structure": "a calculated one from the Materials Project"}, "ground_state": {"method": "r²SCAN+rVV10", "program": "our DFT code", "energy_above_hull_meV_per_atom": 19, "magnetic_order": "none"}, "notes_on_the_results": {"notes": ["Aligned by the mean electrostatic potential, HSE06's valence-band top lies 0.30 eV below r²SCAN+rVV10's, and its conduction-band bottom 0.27 eV above r²SCAN+rVV10's, whose gap is 1.46 eV with the supercell's settings. Unless it is said below, a deep level stays put while those edges move, so its depth changes by that edge's shift.", "The level (+2/−1) isn't settled, since if the localised hole comes out too deep, it comes out too near the valence band. The crossing (+2/−2) doesn't depend on that, and lies 0.31 eV above the valence-band top. At the level (−1/−2) the hole is localised on a single Se (one with 3 Zn neighbours), though it is at the point of spreading. Its energy is taken from the orbital that it empties, in the distorted cell with that orbital filled, since r²SCAN would spread it out, and moves with the valence-band top from r²SCAN to HSE06.", "At a charge of −2, its 4 nearest Se (at first 2.48 Å away) move about 0.1 Å inwards. At a charge of +2, one Se atom nearby moves 3.0 Å, into the empty site, and then has 3 Se at 2.58 to 2.61 Å. At a charge of −1 the defect has the localised hole. 57% of its orbital is on one Se. The Se's 3 bonds to Zn, of 2.42 Å, lengthen by 0.07 Å. The Se moves 0.36 Å relative to those neighbours.", "At a charge of 0 it or the atoms near it can rearrange, but the best such structure that was found misses being stable by 0.09 eV where it comes nearest: its 4 nearest Se (at first 2.48 Å away) move by 0.1 to 0.5 Å inwards, and two Se have formed a bond of 2.44 Å.", "These energies put the crystal 19 meV per atom above its competing phases of other formulas, which is within the functional's error, so it is taken as level with them, which narrows the chemical potentials' range or fixes them.", "At a charge of −1 the defect can capture an electron from the conduction-band bottom, which frees 1.27 eV. The atoms then move, by 4.4 amu^½ Å in mass-weighted distance, and give 0.39 eV to phonons, so the emission peaks at 0.89 eV. Of that relaxation, 0.10 eV is the correction for the cell's size, mostly for the ions' polarisation beyond it. The motion and its forces are only those within the cell. By the forces that set off that motion, the phonons' mean energy is 17 meV, and so the Huang–Rhys factor is 23. That makes the band 0.19 eV wide at half its height in the cold, and 0.34 eV at 300 K. The two states' parabolas cross 0.51 eV up, which is the classical barrier to capture without light. Any error in HSE06's gap passes into these energies. Stiff modes rule the phonons' mean energy, so the Huang–Rhys factor is a lower bound. In our tests in GaN, this method's emission peaks were 0.15 to 0.9 eV too low.", "These numbers aren't settled, and are only for information. Counted from the valence-band top, the runs put the level (+2/−1) at 0.16 eV.", "With the Fermi level less than 0.48 eV below the conduction-band bottom its energy is below zero, so it would form until it had pushed the Fermi level back.", "At a charge of +2 it has in effect become Se on Zn's site beside a vacancy of Se. No barrier to that change was calculated, so a plain vacancy may persist, with other levels. Only the nearest neighbours are listed, so longer bonds may be left out.", "The remaining notes are on the crystal's structure and ground state.", "Another structure of this formula, one from the Materials Project in space group P-43m, lies 6 meV per atom below the crystal."]}, "run_times": {"this_property": ["Our DFT code, r²SCAN single point, 2 runs (8 atoms): 9 s (54 k-points) and 20 s (224 k-points) on 4 vCPUs (AMD EPYC).", "Our DFT code, r²SCAN single point with band energies, 2 runs (8 atoms, 54 k-points): 8 s (bands at 4 k-points) and 14 s (bands at 76 k-points) on 4 vCPUs (AMD EPYC).", "Our DFT code, HSE06 single point (8 atoms, 54 k-points): 24 s on 16 vCPUs (AMD EPYC).", "Our DFT code, r²SCAN single point with band energies (8 atoms, 96 k-points, bands at 4 k-points): 11 s on 4 vCPUs (Intel Xeon).", "Our DFT code, r²SCAN DFPT Γ-point phonons, permittivity and Born charges with their ground state (8 atoms, 80 k-points, 539-point k-mesh for the density and further k-points of its own for the field's response): 2.6 min on 16 vCPUs (Intel Xeon).", "pydefect, finite-size charge corrections, 28 runs: 1 to 3 s each on 4 vCPUs, summing to 62 s.", "Its runs, timed or not, include those on the perfect crystal, and any on an element, but not those behind its hull of competing phases."]}}